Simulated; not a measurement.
{"formula": "Sc2Co4GaGe3", "space_group": "P-4m2", "property": "magnetic moments under pressure", "method": {"name": "r²SCAN, from cells of slightly less and more volume with the shape and atoms relaxed, at 0 K", "program": "dft", "known_error": "In our tests of r²SCAN on three strongly magnetic metals, the net moment's fall with pressure was within 12% of the measured one in two of them, but three times too small in YFe₂, and in 29 crystals whose d ln m/d ln V was 1 or more, another meta-GGA found no magnetic order in half, and typically differed by a factor of two in the rest."}, "notes": ["The remaining notes are on the crystal's structure and ground state.", "r²SCAN puts the magnetic metals Cr, Fe and Co too low in energy beside many of their compounds, so one that has been made can seem unstable, most of all where that element is among its competing phases."], "caution": "The crystal's structure or ground state is in some doubt; see the notes after the results.", "values": {"log_moment_slope_with_log_volume": 9.11, "hydrostatic_bulk_modulus_GPa": 138}, "structure": {"cell": {"a": 3.826, "c": 9.943}, "sites": [["Sc", "2g", 0, 0.5, 0.252], ["Co", "1a", 0, 0, 0], ["Co", "1b", 0.5, 0.5, 0], ["Co", "2g", 0, 0.5, 0.6414], ["Ga", "1c", 0.5, 0.5, 0.5], ["Ge", "1d", 0, 0, 0.5], ["Ge", "2g", 0, 0.5, 0.8696]], "relaxed_in": "r²SCAN", "starting_structure": "a calculated one from the Alexandria database"}, "ground_state": {"method": "r²SCAN", "program": "dft", "energy_above_hull_meV_per_atom": 112, "magnetic_order": "antiferromagnetic"}, "notes_on_the_results": {"notes": ["With 2% less and more volume (steps of 0.02 in ln V), and the shape and atoms relaxed, in the same magnetic order, the pressure changes by +2.89 and −2.62 GPa, which is a bulk modulus of 138 GPa. Each 1% of volume changes a by 0.29% and c by 0.42%.", "The integral of the spin density's size, which is 0.21 μB per atom, changes by −19.90% when squeezed and by +16.53% when stretched, so d ln m/d ln V is 9.11.", "The remaining notes are on the crystal's structure and ground state.", "DFT often gives a metal weak moments that the real one lacks, so this one's may not be real."]}, "run_times": {"this_property": ["r²SCAN relaxation in a fixed cell, 10 runs (20 atoms, 294 k-points, spin-polarised): from 75 s to 7.6 min (both of those: 3 steps) on 16 vCPUs, summing to 44 min."]}}